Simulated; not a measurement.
{"formula": "ThOSe", "space_group": "P4/nmm", "property": "relaxed structure and ground state", "method": {"name": "LDA", "program": "dft", "in_general": "The crystal is relaxed with density functional theory in a plane-wave PAW code, using LDA, the local density approximation, with spin. DFT starts from a learned potential's guess (PET-MAD or PET-OMat) where that lies near the starting structure, and from the starting structure too where the guess goes far. A few collinear magnetic orders are tried wherever a moment survives, and the relaxation keeps the starting symmetry unless such an order lowers it. All this is at 0 K, for perfectly ordered crystals, without zero-point energy, spin–orbit coupling, a Hubbard U or long-range dispersion forces.", "caveats": ["Its PAW files were made for PBE, and in tests two programs' LDA formation energies typically differed by 0.01 eV per atom, and by 0.02 in oxides."]}, "notes": ["Thorium has no stable isotope, so this crystal is radioactive."], "values": {"volume_Å3_per_atom": 18.25, "density_g_per_cm3": 9.92, "formation_energy_eV_per_atom": -3.142, "band_gap_eV": 0.54, "least_direct_gap_eV": 0.54, "magnetic_order": "none"}, "structure": {"origin_choice": 2, "cell": {"a": 3.975, "c": 6.929}, "sites": [["Th", "2c", 0.25, 0.25, 0.1884], ["O", "2a", 0.75, 0.25, 0], ["Se", "2c", 0.25, 0.25, 0.636]], "relaxed_in": "LDA", "starting_structure": "a measured one from the Crystallography Open Database", "before_relaxation": {"space_group": "P4/nmm", "origin_choice": 2, "cell": {"a": 4.018, "c": 7.02}, "sites": [["Th", "2c", 0.25, 0.25, 0.1896], ["O", "2a", 0.75, 0.25, 0], ["Se", "2c", 0.25, 0.25, 0.6367]]}}, "measured": ["Measured at 100 K: a = 4.018 Å and c = 7.020 Å (Koscielski et al., Inorganic Chemistry, 2012; COD 4329800). The relaxed volume is 3.4% smaller. In the measured cell, the relaxed fractional coordinates put every atom within 0.01 Å of its measured place."], "notes_on_the_results": {"notes": ["Relaxed ThOSe: space group P4/nmm, 6 atoms in the primitive cell, 18.25 Å³ per atom, 9.92 g/cm³", "Neighbours: Th has 4 O at 2.38 Å and 5 Se (4 at 3.06 and 1 at 3.10 Å) [1 more Se at 3.83 Å]. O has 4 Th at 2.38 Å. Se has 5 Th (4 at 3.06 and 1 at 3.10 Å). The shortest Th–Th distance is 3.84 Å.", "Formation energy: −3.142 eV per atom, from fcc Th (space group Fm-3m), O₂ molecules and trigonal Se (space group P3_121).", "Magnetism: no moments survive from a start with parallel spins.", "Band gap (LDA): 0.54 eV, direct, at Γ."]}, "run_times": {"this_calculation": ["LDA single point, 3 runs (6 atoms): from 4 s (96 k-points, spin-polarised) to 7 s (512 k-points) on 4 vCPUs, summing to 17 s.", "LDA relaxation (6 atoms, 150 k-points, 6 steps): 7 s on 4 vCPUs (AMD EPYC).", "LDA single point with band energies, 2 runs (6 atoms, 192 k-points): 5 s (bands at 3 k-points) and 8 s (bands at 121 k-points) on 4 vCPUs.", "Together these used 2.5 vCPU-minutes."]}}